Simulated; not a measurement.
{"formula": "CoNiGa3", "space_group": "Imma", "property": "Bader charges", "method": {"name": "r²SCAN, with Bader's analysis of the density", "program": "our DFT code", "known_error": "In our tests on over 100 crystals, our DFT code's and VASP's mean charges of an element differed by 0.01 e in the median, and by about 0.3 e at most, in perchlorates, where our DFT code's match a calculation with all the electrons."}, "notes": ["Sites are numbered by element in the order of the structure's list, and are given only where an element's atoms differ by 0.05 e or more.", "A Bader charge is not an oxidation state: in a salt it's usually smaller, and in an alloy it also counts how the atoms share the space.", "Our own script averages the atoms' charges, and gives any maximum of the density on a bond between two like atoms of a non-metal or metalloid to those atoms.", "Electrons between the atoms, as in an electride, count as an atom's unless the density has a maximum there.", "The remaining notes are on the crystal's structure and ground state.", "r²SCAN puts the magnetic metals Cr, Fe and Co too low in energy beside many of their compounds, so one that has been made can seem unstable, most of all where that element is among its competing phases.", "r²SCAN can give a metal moments that are too large, or that the real one lacks, and can choose the wrong order."], "values": {"mean_charges_e": {"Co": -0.39, "Ni": -0.48, "Ga": 0.29}, "charges_of_unlike_sites_e": {"Co1": -0.56, "Co2": -0.22}, "mean_basin_volumes_Å3": {"Co": 12.5, "Ni": 12.9, "Ga": 14.1}}, "structure": {"cell": {"a": 3.991, "b": 11.335, "c": 11.974}, "sites": [["Co", "4e", 0, 0.25, 0.0026], ["Co", "4e", 0, 0.25, 0.3341], ["Ni", "8h", 0, 0.0027, 0.6777], ["Ga", "8h", 0, 0.1202, 0.5046], ["Ga", "8h", 0, 0.1225, 0.1594], ["Ga", "8h", 0, 0.1284, 0.8431]], "relaxed_in": "r²SCAN", "starting_structure": "a calculated one from the Alexandria database"}, "ground_state": {"method": "r²SCAN", "program": "our DFT code", "energy_above_hull_meV_per_atom": 34, "magnetic_order": "antiferromagnetic"}, "run_times": {"this_property": ["Our DFT code, r²SCAN single point with Bader charges (20 atoms, 324 k-points, spin-polarised): 4.4 min on 16 vCPUs (AMD EPYC)."]}}